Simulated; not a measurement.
{"formula": "SnP4O12", "space_group": "C2/c", "property": "spin–orbit splittings at the band edges", "method": {"name": "r²SCAN with spin–orbit coupling", "program": "dft", "known_error": "In our tests on 11 semiconductors with no atom heavier than tellurium, r²SCAN's split-off energies were typically 5% under the measured ones (in Carrier and Wei, arXiv:cond-mat/0403409), while its gaps are usually too narrow, and its spin splittings have had only one test against measurement (Sakano et al., arXiv:1205.3005)."}, "notes": ["The bands, and so the gap, were made self-consistent with spin–orbit coupling, with no atom moved.", "The crystal has an inversion, which with time reversal keeps every level twofold, so no band's spins are split.", "Coordinates of k are in the reciprocal axes of the conventional cell.", "The remaining notes are on the crystal's structure and ground state.", "The gap in r²SCAN is typically 20 to 30% too narrow, by our tests."], "caution": "The crystal's structure or ground state is in some doubt; see the notes after the results.", "values": {"r²SCAN_gap_without_the_coupling_eV": 3.84, "r²SCAN_gap_with_the_coupling_eV": 3.85, "valence_top_at": "near k = (0, 0.67, 0)", "conduction_bottom_at": "Γ", "valence_spin_splitting_meV": 0, "valence_spin_splitting_coefficient_α_eV_Å": 0, "conduction_spin_splitting_meV": 0, "conduction_spin_splitting_coefficient_α_eV_Å": 0}, "structure": {"cell": {"a": 11.853, "b": 8.343, "c": 9.938, "beta": 117.43}, "sites": [["Sn", "4c", 0.25, 0.25, 0], ["P", "8f", -0.0124, 0.2381, 0.0244], ["P", "8f", 0.1817, 0.0018, 0.6967], ["O", "8f", 0.0378, 0.3805, 0.4118], ["O", "8f", 0.0575, 0.0992, 0.153], ["O", "8f", 0.0615, 0.2391, 0.9322], ["O", "8f", 0.1433, 0.1461, 0.5819], ["O", "8f", 0.2272, 0.0618, 0.8549], ["O", "8f", 0.2219, 0.4027, 0.826]], "relaxed_in": "r²SCAN", "starting_structure": "a calculated one from the Materials Project"}, "ground_state": {"method": "r²SCAN", "program": "dft", "energy_above_hull_meV_per_atom": 38, "magnetic_order": "none"}, "notes_on_the_results": {"notes": ["Without the coupling, neither edge is a threefold level that lies clear of the other bands, so no split-off energy is given.", "The remaining notes are on the crystal's structure and ground state.", "Another structure of this formula, one from the Materials Project in space group Pbcn, lies 19 meV per atom below the crystal."]}, "run_times": {"this_property": ["r²SCAN+SOC single point with band energies (34 atoms, 30 k-points, with a search for the band edges over many further k-points): 37 s on 16 vCPUs (AMD EPYC)."]}}